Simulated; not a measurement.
{"conductor": "Os (hcp)", "space_group": "P6_3/mmc (194)", "shape": "a free-standing (11-20) film", "atoms_in_the_bare_cut's_repeat": "Os16", "nominal_thickness_nm_at_r²SCAN's_lattice": 1.1, "series": ["The (11-20) films of Os (hcp)", "Conductors' bare films of about 1.15 nm in thickness"], "about": "The ballistic conductance counts the channels that are open along the current, with the atoms at rest. It's the most that this perfect periodic structure could pass, with ideal contacts, and isn't a resistivity: a real line conducts far less once it's longer than a mean free path, and roughness can scatter its surface's states most.", "method": "Plane-wave PAW DFT in VASP, in r²SCAN, PBEsol, RPBE and PBEsol+SOC, at 450 eV, with the datasets Os, about 15 Å of vacuum and no dipole correction. The structure is r²SCAN's, and in PBEsol and RPBE it's scaled evenly to that method's own bulk volume, without being relaxed again. PBEsol+SOC adds spin–orbit coupling to PBEsol's converged potential, without further self-consistency. The self-consistent run, which gives the work function, has a Gaussian smearing of 0.06 eV, and k-points that span 60 Å or more. In its fixed potential we took the bands and their slopes at 110 k-points in r²SCAN. Our own script then continued each level linearly across its cell of that mesh, found the chemical potential at 300 K, and averaged the number of open channels over the electrons' energies. The bulk's values are calculated likewise, along the same direction. The nominal thickness is that of a layer that holds the conductor's atoms at the bulk's mean volume for an atom. The excess energy is at 0 K, over as much of the bulk crystal as its atoms make. 1 fΩ m² is 10⁻¹⁵ Ω m², and one quantum is 77.5 µS.", "structure_found_by": "It's a flat cut through the crystal. It keeps r²SCAN's bulk lattice along its plane, in the shortest repeat. PBEsol relaxed all its atoms, both as cut and from a shaken start with no symmetry. The shaken one ended no lower, to within 6 meV, so r²SCAN then relaxed the other. Longer repeats and other packings weren't searched, so it needn't be the lowest form, and a real film might reconstruct or break up. r²SCAN's relaxation has 0.1 eV of smearing, and k-points that span 40 Å or more. With those it also tried a start with parallel moments and one with mixed signs. The cell is 0.046 eV lower with moments, so it was relaxed again with them, and the other methods start from those. Each method's final run also started from larger moments, whose state is taken, with no further relaxation, if it's over 3 meV lower. Another magnetic order may be lower still.", "tests": "Our sums gave free electrons' exact conductance within 1% in one, two and three dimensions, but they can miscount at a node or a small gap, usually upwards, unless the mesh there is very fine. Several metals' bulk conductances are within about 1% of those that a second code, our DFT code, gave by another method, and CoSi's and CuAl2's within 3%. A finer mesh moved most tested bulks' by at most about 1%. In seven films, of Cu, Ru, Mo, NiAl, MoP, CoSi and NbAs, a cutoff of 600 eV, 5 Å more vacuum, denser k-points or a finer mesh for the bands moved r²SCAN's conductance by at most 1.1%, its excess energy by 0.4% and its work function by 0.03 eV (0.7%). ", "lab_check": "The conductance hasn't been checked against measurements. The work functions missed our check, on 24 clean faces of ten elements, in films of 1.5 nm or more, against Derry, Kern and Worth's recommended values (as arXiv:1902.07811 quotes them). On average r²SCAN's were 0.28 eV (5.9%) off, PBEsol's 0.20 eV (4.2%) and RPBE's 0.41 eV (8.7%), mostly too low, where our mark was 5%. Their changes between faces were 38 to 43% off, against a mark of 35%, though about 89% had the right sign.", "doubts": ["Some of these results are doubtful; see the notes after them."], "results": {"r²SCAN": {"ballistic_conductance_along": {"[0001]": {"in_quanta_of_2e2_over_h_per_nm_of_width": 14.3, "per_area_of_the_cross_section_per_fOhm_m2": 1.01, "the_bulk's_per_fOhm_m2": 1.44, "over_the_bulk's": 0.701, "quanta_with_the_chemical_potential_shifted_by_eV": {"-0.2": 14.5, "-0.1": 14.3, "+0.1": 12.7, "+0.2": 12.8}, "percent_in_the_up_spin": 52, "conductivity_over_the_bulk's_if_all_states_had_one_lifetime": 0.354}, "[1-100]": {"in_quanta_of_2e2_over_h_per_nm_of_width": 9.92, "per_area_of_the_cross_section_per_fOhm_m2": 0.701, "the_bulk's_per_fOhm_m2": 1.12, "over_the_bulk's": 0.624, "quanta_with_the_chemical_potential_shifted_by_eV": {"-0.2": 9.18, "-0.1": 9.9, "+0.1": 9.08, "+0.2": 9.18}, "percent_in_the_up_spin": 54, "conductivity_over_the_bulk's_if_all_states_had_one_lifetime": 0.23}}, "density_of_states_at_the_chemical_potential_per_eV_and_atom_of_the_conductor": 0.931, "the_bulk's_density_of_states": 0.577, "work_function_eV": 4.79, "excess_energy_eV_per_atom": 0.702, "excess_energy_per_nominal_surface_J_m2": 4.39, "moments_in_the_atoms'_spheres_muB": {"least": 0.0, "most": 0.48, "sum": 2.12}}, "PBEsol": {"lengths_scaled_by": 0.9967, "ballistic_conductance_along": {"[0001]": {"in_quanta_of_2e2_over_h_per_nm_of_width": 15.2, "per_area_of_the_cross_section_per_fOhm_m2": 1.08, "the_bulk's_per_fOhm_m2": 1.45, "over_the_bulk's": 0.744, "quanta_with_the_chemical_potential_shifted_by_eV": {"-0.2": 13.8, "-0.1": 15.5, "+0.1": 14.7, "+0.2": 13.3}, "conductivity_over_the_bulk's_if_all_states_had_one_lifetime": 0.355}, "[1-100]": {"in_quanta_of_2e2_over_h_per_nm_of_width": 10.4, "per_area_of_the_cross_section_per_fOhm_m2": 0.736, "the_bulk's_per_fOhm_m2": 1.14, "over_the_bulk's": 0.648, "quanta_with_the_chemical_potential_shifted_by_eV": {"-0.2": 9.74, "-0.1": 9.89, "+0.1": 10.8, "+0.2": 10.1}, "conductivity_over_the_bulk's_if_all_states_had_one_lifetime": 0.213}}, "density_of_states_at_the_chemical_potential_per_eV_and_atom_of_the_conductor": 1.1, "the_bulk's_density_of_states": 0.59, "work_function_eV": 4.86, "excess_energy_eV_per_atom": 0.734, "excess_energy_per_nominal_surface_J_m2": 4.62, "moments_in_the_atoms'_spheres_muB": "none"}, "RPBE": {"lengths_scaled_by": 1.0085, "ballistic_conductance_along": {"[0001]": {"in_quanta_of_2e2_over_h_per_nm_of_width": 15.4, "per_area_of_the_cross_section_per_fOhm_m2": 1.08, "the_bulk's_per_fOhm_m2": 1.41, "over_the_bulk's": 0.761, "quanta_with_the_chemical_potential_shifted_by_eV": {"-0.2": 13.7, "-0.1": 15.2, "+0.1": 14.6, "+0.2": 13.2}, "conductivity_over_the_bulk's_if_all_states_had_one_lifetime": 0.362}, "[1-100]": {"in_quanta_of_2e2_over_h_per_nm_of_width": 10.3, "per_area_of_the_cross_section_per_fOhm_m2": 0.722, "the_bulk's_per_fOhm_m2": 1.12, "over_the_bulk's": 0.646, "quanta_with_the_chemical_potential_shifted_by_eV": {"-0.2": 9.71, "-0.1": 9.83, "+0.1": 10.7, "+0.2": 9.99}, "conductivity_over_the_bulk's_if_all_states_had_one_lifetime": 0.211}}, "density_of_states_at_the_chemical_potential_per_eV_and_atom_of_the_conductor": 1.2, "the_bulk's_density_of_states": 0.629, "work_function_eV": 4.62, "excess_energy_eV_per_atom": 0.629, "excess_energy_per_nominal_surface_J_m2": 3.87, "moments_in_the_atoms'_spheres_muB": "none"}, "PBEsol+SOC": {"lengths_scaled_by": 0.9967, "ballistic_conductance_along": {"[0001]": {"in_quanta_of_2e2_over_h_per_nm_of_width": 9.24, "per_area_of_the_cross_section_per_fOhm_m2": 0.655, "the_bulk's_per_fOhm_m2": 1.39, "over_the_bulk's": 0.47, "quanta_with_the_chemical_potential_shifted_by_eV": {"-0.2": 10.9, "-0.1": 10.1, "+0.1": 10.4, "+0.2": 11.0}, "conductivity_over_the_bulk's_if_all_states_had_one_lifetime": 0.163}, "[1-100]": {"in_quanta_of_2e2_over_h_per_nm_of_width": 7.19, "per_area_of_the_cross_section_per_fOhm_m2": 0.51, "the_bulk's_per_fOhm_m2": 1.09, "over_the_bulk's": 0.467, "quanta_with_the_chemical_potential_shifted_by_eV": {"-0.2": 7.59, "-0.1": 7.01, "+0.1": 7.58, "+0.2": 7.03}, "conductivity_over_the_bulk's_if_all_states_had_one_lifetime": 0.123}}, "density_of_states_at_the_chemical_potential_per_eV_and_atom_of_the_conductor": 1.0, "the_bulk's_density_of_states": 0.603}}, "agreement_on_the_conductance_per_area": {"[0001]": {"range_across_methods_as_percent_of_their_mean": 44, "it_is": "below the bulk's in every method"}, "[1-100]": {"range_across_methods_as_percent_of_their_mean": 34, "it_is": "below the bulk's in every method"}}, "inside_the_film": {"about": "In r²SCAN. The shares of the conductance along [0001] weigh each state by its projections on the atoms' spheres, which favour d orbitals.", "layers": 8, "spacings_of_the_top_layers_in_the_bulk_and_here_A": [[1.37, 1.242], [1.37, 1.378], [1.37, 1.376]], "percent_of_the_conductance_by_layer_from_the_top": [["Os2", 16.9], ["Os2", 11.2], ["Os2", 11.0], ["Os2", 10.8], ["Os2", 10.8], ["Os2", 11.0], ["Os2", 11.2], ["Os2", 16.9]]}, "structure_in_r²SCAN": {"repeat_A": [[4.3192, 0.0, 0.0], [0.0, 4.7467, 0.0]], "currents'_directions": {"[0001]": [1.0, 0.0, 0.0], "[1-100]": [0.0, 1.0, 0.0]}, "atoms_A": [["Os", 5.399, 3.056, 7.621], ["Os", 3.239, 1.691, 7.621], ["Os", 5.399, 0.711, 8.862], ["Os", 3.239, -0.711, 8.862], ["Os", 5.399, 3.163, 10.24], ["Os", 3.239, 1.584, 10.24], ["Os", 5.399, 0.784, 11.616], ["Os", 3.239, -0.784, 11.616], ["Os", 5.399, 3.158, 12.984], ["Os", 3.239, 1.589, 12.984], ["Os", 5.399, 0.789, 14.36], ["Os", 3.239, -0.789, 14.36], ["Os", 5.399, 3.084, 15.738], ["Os", 3.239, 1.663, 15.738], ["Os", 5.399, 0.682, 16.979], ["Os", 3.239, -0.682, 16.979]], "their_moments_muB": [0.48, 0.48, 0.03, 0.03, 0.03, 0.03, 0.01, 0.01, 0.01, 0.01, 0.03, 0.03, 0.03, 0.03, 0.48, 0.48]}, "notes_on_the_results": {"doubts": ["The density hadn't fully settled in the relaxation's last step, so the structure and the moments that are listed with it are less sure.", "It has moments in r²SCAN, unlike the bulk in these runs. r²SCAN tends to overestimate a metal's moments, so they may be too large or spurious.", "The methods differ by over half on the largest moment, which is part of their spread."]}, "run_times": ["r²SCAN relaxation of a bulk crystal, in VASP, 2 runs (2 atoms): 18 to 80 s each on 16 vCPUs (AMD EPYC, Intel Xeon).", "r²SCAN bands of a bulk crystal, in VASP (2 atoms): 145 s on 16 vCPUs (AMD EPYC).", "PBEsol relaxation of a bulk crystal, in VASP, 2 runs (2 atoms): 9 to 31 s each on 16 vCPUs (AMD EPYC, Intel Xeon).", "PBEsol bands of a bulk crystal, in VASP (2 atoms): 44 s on 16 vCPUs (Intel Xeon).", "RPBE relaxation of a bulk crystal, in VASP, 2 runs (2 atoms): 13 to 30 s each on 16 vCPUs (AMD EPYC, Intel Xeon).", "RPBE bands of a bulk crystal, in VASP (2 atoms): 77 s on 16 vCPUs (AMD EPYC).", "PBEsol bands with spin–orbit coupling of a bulk crystal, in VASP (2 atoms): 180 s on 16 vCPUs (Intel Xeon).", "PBEsol relaxation of a film, in VASP, 2 runs (16 atoms): 363 to 587 s each on 16 vCPUs (AMD EPYC, Intel Xeon).", "r²SCAN relaxation of a film, in VASP, 2 runs (16 atoms): 821 to 2,474 s each on 16 vCPUs (AMD EPYC).", "r²SCAN single point of a film, in VASP, 3 runs (16 atoms): 1,314 to 1,598 s each on 16 vCPUs (AMD EPYC, Intel Xeon).", "r²SCAN bands of a film, in VASP (16 atoms): 5,048 s on 16 vCPUs (AMD EPYC).", "r²SCAN single point of a bulk crystal, in VASP (2 atoms): 120 s on 16 vCPUs (AMD EPYC).", "PBEsol bands of a film, in VASP (16 atoms): 1,674 s on 16 vCPUs (Intel Xeon).", "PBEsol single point of a film, in VASP (16 atoms): 650 s on 16 vCPUs (Intel Xeon).", "PBEsol single point of a bulk crystal, in VASP (2 atoms): 35 s on 16 vCPUs (Intel Xeon).", "RPBE bands of a film, in VASP (16 atoms): 2,435 s on 16 vCPUs (AMD EPYC).", "RPBE single point of a film, in VASP (16 atoms): 595 s on 16 vCPUs (Intel Xeon).", "RPBE single point of a bulk crystal, in VASP (2 atoms): 25 s on 16 vCPUs (AMD EPYC).", "PBEsol bands with spin–orbit coupling of a film, in VASP (16 atoms): 3,084 s on 16 vCPUs (Intel Xeon)."]}